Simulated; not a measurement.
{"formula": "TiGeSe4", "space_group": "Cmc2_1", "property": "electronic permittivity and Born charges", "method": {"name": "HSE06 perturbation theory, with the ions held, on the structure from r²SCAN+rVV10", "program": "dft", "known_error": "In our tests of HSE06 on 19 crystals without moments, the electronic permittivity was typically 2% from the measured one, and at worst 35% too low."}, "notes": ["The structure's stability wasn't tested in HSE06."], "caution": "Some of these results are doubtful; see the notes after them.", "values": {"electronic_permittivity": null, "refractive_index": null, "principal_refractive_indices": null, "birefringence": null, "reflectance_below_the_gap": null, "electronic_polarisability_Å3_per_formula_unit": null, "electronic_permittivity_tensor": null, "born_charges_e": null}, "structure": {"cell": {"a": 3.61, "b": 14.987, "c": 10.16}, "sites": [["Ti", "4a", 0, 0.1541, 0], ["Ge", "4a", 0, 0.2756, 0.1943], ["Se", "4a", 0, 0.1175, 0.7303], ["Se", "4a", 0, 0.2277, 0.4255], ["Se", "4a", 0, 0.3993, 0.6758], ["Se", "4a", 0, 0.4727, 0.4744]], "relaxed_in": "r²SCAN+rVV10", "starting_structure": "a calculated one from the Alexandria database"}, "ground_state": {"method": "r²SCAN+rVV10", "program": "dft", "energy_above_hull_meV_per_atom": 49, "magnetic_order": "none"}, "notes_on_the_results": {"notes": ["The numbers that follow are only as calculated, and are too unsure to count as results. The response to a field didn't converge with the k-points of our usual mesh, and no finer one was run.", "Electronic permittivity ε∞, with the ions held: 10.76 along a, 6.92 along b and 10.57 along c, with a mean of 9.42. Well below the gap and above the vibrations, the mean gives a refractive index of 3.069, and the birefringence is 0.650. Light that passes straight through the layers has indices of 3.252 and 3.281, which differ by 0.029.", "Born charges in e, as means over directions: Ti +2.17 (principal values +0.65, +1.89 and +3.96), Ge +2.57 (principal values +1.16, +3.25 and +3.29), Se1 −1.52 (principal values −2.19, −1.79 and −0.59), Se2 −1.98 (principal values −2.82, −2.47 and −0.66), Se3 −0.78 (principal values −1.35, −1.14 and +0.14), Se4 −0.45 (principal values −1.45, −0.32 and +0.43).", "Where the gap without exact exchange is narrow or closed, as it is here, HSE06's electronic permittivity can be far off.", "The remaining notes are on the crystal's structure and ground state.", "In r²SCAN+rVV10, a gap as narrow as this crystal's is often half the real one, or less."]}, "run_times": {"this_property": ["HSE06 single point (12 atoms, 48 k-points): 93 s on 16 vCPUs (Intel Xeon).", "HSE06 DFPT permittivity and Born charges with their ground state (12 atoms, 48 k-points): 55 min on 32 vCPUs (Intel Xeon).", "Together these used 30 vCPU-hours."]}}